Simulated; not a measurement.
{"formula": "GaAs", "space_group": "F-43m", "property": "a dopant's or impurity's charge states, levels and formation energy", "of": {"defect": "P on As's site"}, "series": ["Guests on As's site in GaAs (F-43m)", "P on As's site in different crystals"], "results": {"r²SCAN": {"method": {"name": "r²SCAN supercell at one k-point, searched from several starting structures in PBEsol, corrected for its size, and set against HSE06's band edges, with the energies of the states that are stable or nearly so from a larger supercell of 128 atoms at four k-points", "program": "VASP 6.6.1 for the supercells and the alignment of the band edges, and our DFT code for the host's permittivities, gap in HSE06 and competing phases, with our own scripts for the search, the relaxations and the size correction", "known_error": "As it's run here, against 16 measured levels of s and p elements on a site (12 in Si or Ge), this method was 0.09 eV off on average, or 7% of the gap (34% at worst), where guessing mid-gap is 31% off. That passed our mark. It gave no value for 2 more. The tests of the method as it's run here weren't blind: the calculation, and our rules for which values count, were refined after results on those cases had been seen, though nothing was fitted to them. Formation energies were checked only for 8 interstitial 3d metals in Si, and were 0.43 eV (16%) from measured ones on average, and mostly too low.", "formation_energies": "They are VASP's, all lowered by 0.01 eV, which is our DFT code's difference from it on single points at a charge of 0, each with its own elements. That is because VASP's PAW files here are lighter."}, "values": {"host_band_gap_in_HSE06_eV": 1.36, "stable_charges": [0], "transition_levels": [], "formation_energy_with_fermi_level_at_valence_band_top_eV": {"0": 0.05}, "formation_energy_with_fermi_level_in_mid_gap_eV": 0.05, "growth_for_these_energies": {"favours_the_defect": "most", "chemical_potentials_from_elements_at_0_K_eV": {"P": -0.14, "As": 0.0}, "in_equilibrium_with": ["solid GaP from the Materials Project"]}}, "bader_charges": {"method": "Bader's partition of r²SCAN's density in our DFT code, on VASP's structures and spins, in units of e. They are usually much smaller than formal charges.", "by_the_cell's_charge": {"0": {"guest": -0.9, "atom_that_it_replaces": -0.77, "nearest_neighbours": [{"element": "Ga", "count": 4, "mean_charge": 0.81, "in_the_perfect_crystal": 0.77}]}}}, "second_code": {"method": "Our DFT code repeated the stable states in r²SCAN as single points on VASP's structures and spins, with its own PAW files and its own energies of the elements. It then searched each for a lower electronic state, with the spin free and the atoms held. The structures, the band edges, any change in a larger supercell and any hydrogen-like estimate are taken from the first calculation, so those aren't checked.", "formation_energy_from_the_elements_in_mid_gap": {"VASP_eV": -0.09, "dft_eV": -0.1}, "search_by_charge": {"0": "It found no state more than 0.05 eV lower."}}}, "HSE06": {"method": {"name": "HSE06 supercell at one k-point, with the atoms relaxed from where r²SCAN left them after a search in PBEsol, and corrected for its size, with r²SCAN's changes of energy in a larger supercell of 128 atoms at four k-points", "program": "Our DFT code, after the semilocal runs in VASP 6.6.1, with our own scripts for the search, the relaxations and the size correction", "known_error": "As it's run here, against 18 measured levels of s and p elements on a site (13 in Si or Ge), this method was 0.08 eV off on average, or 9% of the gap (36% at worst), and mostly too high, where guessing mid-gap is 32% off. That passed our mark. The tests of the method as it's run here weren't blind: the calculation, and our rules for which values count, were refined after results on those cases had been seen, though nothing was fitted to them."}, "values": {"host_band_gap_eV": 1.36, "stable_charges": [0], "transition_levels": []}}, "DD-RSH-CAM": {"method": {"name": "DD-RSH-CAM supercell at one k-point, with the atoms relaxed from where r²SCAN left them after a search in PBEsol, and corrected for its size, with r²SCAN's changes of energy in a larger supercell of 128 atoms at four k-points", "program": "Our DFT code, after the semilocal runs in VASP 6.6.1, with our own scripts for the search, the relaxations and the size correction", "known_error": "As it's run here, against 16 measured levels of s and p elements on a site (13 in Si or Ge), this method was 0.10 eV off on average, or 10% of the gap (42% at worst), and mostly too high, where guessing mid-gap is 31% off. That passed our mark. It gave no value for 2 more. The tests of the method as it's run here weren't blind: the calculation, and our rules for which values count, were refined after results on those cases had been seen, though nothing was fitted to them."}, "values": {"host_band_gap_eV": 1.57, "stable_charges": [0], "transition_levels": []}}}, "agreement": "The functionals r²SCAN, HSE06 and DD-RSH-CAM agree that this defect stays neutral, with no donor or acceptor level. These results aren't independent: the hybrids start from r²SCAN's structures and spins, or from each other's, and try no other charge, and r²SCAN takes HSE06's band edges.", "formation_energy_from_the_elements_in_mid_gap": {"about": "The guest comes from its element at 0 K, and any atom that it replaces returns to its own, so no compound limits their chemical potentials. The Fermi level is in the middle of HSE06's gap, and each method has its own lowest charge there. The elements have r²SCAN's structures and magnetic orders in each method, but for weak moments and moves worth under 0.05 eV, and any change that r²SCAN found in a larger supercell is added in each. Unless it's noted otherwise, the r²SCAN and rev-vdW-DF2 values are VASP's, shifted by our DFT code's difference from it on single points in r²SCAN. The HSE06 value comes from the same code and supercells as its levels, with no dispersion forces. The rev-vdW-DF2 value comes from single points in VASP on r²SCAN's structures and spins, at each charge within 0.5 eV of the lowest in r²SCAN. HSE06's and rev-vdW-DF2's formation energies haven't been checked against measurements.", "r²SCAN": {"program": "VASP, shifted towards our DFT code", "charge": 0, "energy_eV": -0.1}, "HSE06": {"program": "our DFT code", "charge": 0, "energy_eV": -0.1, "by_charge_with_fermi_level_at_valence_band_top_eV": {"0": -0.1}}, "rev-vdW-DF2": {"program": "VASP, shifted towards our DFT code", "charge": 0, "energy_eV": -0.14}, "agreement": {"on_the_sign": "too near zero to tell", "spread_eV": 0.04, "spread_as_percent_of_the_mean_size": 35}}, "explaining_quantities": {"about": "These are for the first supercell, and the charges that came out stable, except those whose energy is only an estimate. Each functional relaxes from the last one's structure, and stops once it's predicted to gain under 8 meV more (16 in r²SCAN, after its first step), so distances may be a few hundredths of an Å off its own minimum, or still the last one's. One k-point can split bonds that should be equal, by as much as 6% for a soft centre in a narrow gap, and so a splitting of that size doesn't show a real distortion. A guest's move off its site may be false too. Orbitals are Kohn–Sham ones at the supercell's one k-point, which misses the band edges, and count from that functional's own valence-band top with no correction for the cell's charge, so they aren't transition levels. The nearest atoms needn't all be bonded.", "host_band_edges_on_r²SCAN's_structure_with_the_mean_potentials_aligned": {"r²SCAN": {"valence_band_top_eV": 0.0, "conduction_band_bottom_eV": 0.93}, "HSE06": {"valence_band_top_eV": -0.17, "conduction_band_bottom_eV": 1.19}}, "host_static_permittivity_in_r²SCAN_principal_values": [13.6, 13.6, 13.6], "r²SCAN": {"moments_and_shares": "within VASP's atomic spheres", "nearest_atoms_of_the_replaced_atom_Å": {"Ga": [2.45, 2.45, 2.45, 2.45]}, "by_charge": {"0": {"no_atom_moved_in_this_functional": true, "nearest_atoms_Å": {"Ga": [2.4, 2.4, 2.4, 2.4]}, "guest_off_its_site_Å": 0.0, "largest_move_of_a_host_atom_Å": 0.06, "the_cell's_moment_μB": 0, "highest_filled_orbital": {"eV": -0.13, "percent_on_the_guest": 2}, "lowest_empty_orbital": {"eV": 1.84, "percent_on_the_guest": 2}}}}, "HSE06": {"moments_and_shares": "Hirshfeld's and Voronoi's, in our DFT code", "nearest_atoms_of_the_replaced_atom_Å": {"Ga": [2.45, 2.45, 2.45, 2.45]}, "by_charge": {"0": {"no_atom_moved_in_this_functional": true, "nearest_atoms_Å": {"Ga": [2.4, 2.4, 2.4, 2.4]}, "guest_off_its_site_Å": 0.0, "largest_move_of_a_host_atom_Å": 0.06, "the_cell's_moment_μB": 0, "highest_filled_orbital": {"eV": -0.2, "percent_on_the_guest": 2}, "lowest_empty_orbital": {"eV": 2.3, "percent_on_the_guest": 3}}}}, "DD-RSH-CAM": {"moments_and_shares": "Hirshfeld's and Voronoi's, in our DFT code", "nearest_atoms_of_the_replaced_atom_Å": {"Ga": [2.45, 2.45, 2.45, 2.45]}, "by_charge": {"0": {"no_atom_moved_in_this_functional": true, "nearest_atoms_Å": {"Ga": [2.4, 2.4, 2.4, 2.4]}, "guest_off_its_site_Å": 0.0, "largest_move_of_a_host_atom_Å": 0.06, "the_cell's_moment_μB": 0, "highest_filled_orbital": {"eV": -0.18, "percent_on_the_guest": 2}, "lowest_empty_orbital": {"eV": 2.39, "percent_on_the_guest": 4}}}}}, "structure": {"host": {"relaxed_in": "r²SCAN", "relaxed_by": "our DFT code", "cell": {"a": 5.668}, "sites": [["Ga", "4a", 0, 0, 0], ["As", "4c", 0.25, 0.25, 0.25]], "starting_structure": "a measured one from the Crystallography Open Database"}, "defect_in_r²SCAN": {"supercell_vectors_Å": [[-8.502, 0.0, 8.502], [0.0, 8.502, 8.502], [-8.502, 8.502, 0.0]], "the_16_nearest_atoms_from_the_guest_by_charge_Å": {"0": [["Ga", 1.38, -1.39, 1.38], ["Ga", -1.38, -1.38, -1.38], ["Ga", 1.38, 1.38, -1.39], ["Ga", -1.39, 1.38, 1.39], ["As", 2.82, 2.82, 0.0], ["As", 2.82, -2.83, 0.0], ["As", -2.83, 2.82, 0.0], ["As", 0.0, 2.82, 2.83], ["As", 2.82, 0.0, 2.83], ["As", 0.0, -2.83, -2.82], ["As", -2.83, -0.01, -2.83], ["As", 2.82, 0.0, -2.83], ["As", -2.83, -2.83, 0.0], ["As", 0.0, 2.82, -2.83], ["As", 0.0, -2.83, 2.83], ["As", -2.83, 0.0, 2.83]]}}}, "notes": {"on all the methods": ["Charges from +2 to −2 were calculated, in a supercell of 54 atoms whose images lie 12.0 Å apart. There, at one mean-value k-point, away from Γ, VASP relaxed 18 defect structures with PBEsol, and then, with r²SCAN, the best at each charge that the defect held. A relaxation stops, often at its first step in the second functional, once it is predicted to gain under 4 meV more in the first or 8 meV in the second (16 after its first step), and that gain is counted. One that runs out of steps may have up to 50 meV left. The size correction (after Kumagai and Oba) uses a static permittivity of 13.6. Of the structures in PBEsol, 4 began from random distortions, at a charge of 0. Where PBEsol left other forms near the best there, the lowest few were relaxed in r²SCAN too. That stage found no clearly lower state that is counted.", "At a charge of 0, it has 4 Ga at 2.40 Å, where As had 4 Ga at 2.45 Å.", "An electron that might trap itself beside it wasn't sought.", "Only the nearest neighbours are listed, so longer bonds may be left out.", "Every value leaves out spin–orbit coupling, which in r²SCAN narrows the host's gap by 0.11 eV (11%).", "The host was relaxed with its symmetry kept. On a coarser k-mesh that both codes took, VASP's gap with the supercell's PAW files differs from our DFT code's in HSE06 by −0.016 eV (−1.2%), and in DD-RSH-CAM by −0.075 eV (−4.7%). The conduction-band bottom is set by our DFT code's gap, so depths below it from VASP's cells would change by as much against VASP's own.", "DD-RSH-CAM's share of exact exchange comes from the electronic permittivity in r²SCAN, and wasn't made self-consistent. Fitted to the screening in the random-phase approximation on r²SCAN's bands, its inverse range is 1.20 Å⁻¹.", "The search can still miss a lower structure. In 91 settled defects of a random sample, twelve further random starting structures at each charge that they held lowered the least energy at some Fermi level by over 0.1 eV in 11, in r²SCAN's first supercell. The median of those falls was 0.4 eV (17% of the gap), and the largest 1.9 eV. Counting unstable charges too, 27 of 424 states fell by over 0.1 eV. This record's values include no such further random structures.", "To scale any error here, 0.1 eV is 7.4% of this crystal's gap in HSE06. The tests and other runs of ours that the methods' notes cite mostly used earlier builds of the programs."], "on r²SCAN": ["Aligned by the mean electrostatic potential, HSE06's valence-band top lies 0.17 eV below r²SCAN's, and its conduction-band bottom 0.25 eV above r²SCAN's, whose gap is 0.93 eV with the supercell's settings. Unless it is said below, a deep level stays put while those edges move, so its depth changes by that edge's shift.", "With r²SCAN, VASP also relaxed the states that are stable or nearly so in a larger supercell, of 128 atoms whose images lie 16.0 Å apart, and corrected them likewise. That changed their energies by −0.01 eV at 0. In that cell they and the perfect crystal were last relaxed with four k-points in place of one, which by itself changed their energies by up to 0.01 eV. The results include those changes, while the structures are the first cell's. Any other charge takes the change of the nearest one that was repeated. Counting from the valence-band top, the first cell alone gave no level in the gap.", "The defect is neutral at every Fermi level, with no level in the gap.", "The chemical potentials rest on energies at 0 K in r²SCAN, by our DFT code, of the elements, the host and any competing phases, each relaxed within its symmetry and searched for lower magnetic states in small cells. Those phases were picked from lists of known and predicted crystals by earlier calculations and learned potentials' estimates, so one may have been missed. Unmeasured cells that seem to be only the host with a little of the guest weren't counted.", "The formation energy depends only on the difference between the two chemical potentials, and other pairs may give the same."], "on HSE06": ["Our DFT code then relaxed the perfect cell and one of the defect's structures in HSE06, on the same lattice. The perfect cell's atoms hardly moved. The valence-band top is the perfect cell's highest level, moved by HSE06's step from its k-point to the true top, and the gap of 1.4 eV is HSE06's by our DFT code.", "At each structure's end our DFT code searched for a lower electronic state, with the net spin free. The atoms were held in that search, so it can miss a state that is lower only once they have moved. For the states that count it found none more than 0.03 eV lower.", "With r²SCAN, VASP also relaxed the states that are stable or nearly so in a larger supercell, of 128 atoms whose images lie 16.0 Å apart, and corrected them likewise. That changed their energies by −0.01 eV at 0. In that cell they and the perfect crystal were last relaxed with four k-points in place of one, which by itself changed their energies by up to 0.01 eV. HSE06 wasn't run in that cell, and its energies at those charges are given the same changes. Any other charge takes the change of the nearest one that was repeated.", "The defect is neutral at every Fermi level, with no level found in the gap. No positive state was found to be stable in the gap. No negative state was found to be stable in the gap.", "Counting from the valence-band top, the study from r²SCAN's energies, in the same gap, has no level in the gap.", "The defect's own relaxation in HSE06 gained 0.00 eV at 0."], "on DD-RSH-CAM": ["Our DFT code then relaxed the perfect cell and one of the defect's structures in DD-RSH-CAM, on the same lattice. The perfect cell's atoms hardly moved. The valence-band top is the perfect cell's highest level, moved by DD-RSH-CAM's step from its k-point to the true top, and the gap of 1.6 eV is DD-RSH-CAM's by our DFT code. DD-RSH-CAM's share of exact exchange falls from 100% at short range to 9% at long range, which is the inverse of the crystal's electronic permittivity, and is half way between at 0.4 Å.", "At each structure's end our DFT code searched for a lower electronic state, with the net spin free. The atoms were held in that search, so it can miss a state that is lower only once they have moved. For the states that count it found none more than 0.03 eV lower.", "With r²SCAN, VASP also relaxed the states that are stable or nearly so in a larger supercell, of 128 atoms whose images lie 16.0 Å apart, and corrected them likewise. That changed their energies by −0.01 eV at 0. In that cell they and the perfect crystal were last relaxed with four k-points in place of one, which by itself changed their energies by up to 0.01 eV. DD-RSH-CAM wasn't run in that cell, and its energies at those charges are given the same changes. Any other charge takes the change of the nearest one that was repeated.", "The defect is neutral at every Fermi level, with no level found in the gap. No positive state was found to be stable in the gap. No negative state was found to be stable in the gap.", "Counting from the valence-band top, the study from r²SCAN's energies, in HSE06's gap of 1.4 eV, has no level in the gap.", "The defect's own relaxation in DD-RSH-CAM gained 0.00 eV at 0."]}, "run_times": ["HSE06 single point, with a search for lower states, in our DFT code (54 atoms): 153 s on 8 vCPUs (AMD EPYC).", "HSE06 relaxation, with a search for lower states, in our DFT code (54 atoms): 97 s on 8 vCPUs (AMD EPYC).", "HSE06 band edges of the host in our DFT code (2 atoms): 4 s on 16 vCPUs (AMD EPYC).", "HSE06 relaxation, with a search for lower states, in our DFT code (54 atoms): 11 s on one H200.", "DD-RSH-CAM single point, with a search for lower states, in our DFT code (54 atoms): 197 s on 8 vCPUs (AMD EPYC).", "DD-RSH-CAM relaxation, with a search for lower states, in our DFT code (54 atoms): 93 s on 8 vCPUs (AMD EPYC).", "DD-RSH-CAM band edges of the host in our DFT code (2 atoms): 6 s on 16 vCPUs (AMD EPYC).", "DD-RSH-CAM relaxation, with a search for lower states, in our DFT code (54 atoms): 17 s on one H200.", "HSE06 single point of a reference in our DFT code, 2 runs (2 to 4 atoms): 9 to 28 s each on 8 vCPUs (AMD EPYC).", "r²SCAN single point, with a search for lower states, in our DFT code, 2 runs (54 atoms): 30 to 32 s each on 8 vCPUs (AMD EPYC).", "r²SCAN single point of a reference in our DFT code, 2 runs (2 to 4 atoms): 3 to 5 s each on 8 vCPUs (AMD EPYC)."]}